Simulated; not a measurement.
{"formula": "La7Ir3", "space_group": "P6_3mc", "property": "electric field gradients and quadrupole couplings", "method": {"name": "r²SCAN", "program": "dft", "known_error": "These runs use's own PAW data, which differ from the ground state's."}, "notes": ["The gradients are for atoms at rest. Vzz is the tensor's principal value of largest size. A coupling is the size of eQVzz/h, for the isotope's tabulated quadrupole moment Q (Stone, IAEA, INDC(NDS)-0833, 2021). A site's number counts its element's sites in the structure's order.", "Spin–orbit coupling is left out, which can move the gradients at and beside Ir. In our tests it moved some heavy elements' by next to nothing, and Bi's in Bi₂Se₃ by over half."], "caution": "Some of these results are doubtful; see the notes after them.", "values": {"sites": {"La1": {"Vzz_1e21_V_per_m2": -8.09, "asymmetry": 0.0, "isotope": "139La", "quadrupole_coupling_size_MHz": 40.3, "highest_NQR_line_MHz": 8.63}, "La2": {"Vzz_1e21_V_per_m2": -8.91, "asymmetry": 0.98, "isotope": "139La", "quadrupole_coupling_size_MHz": 44.4, "highest_NQR_line_MHz": 8.54}, "La3": {"Vzz_1e21_V_per_m2": 9.03, "asymmetry": 0.46, "isotope": "139La", "quadrupole_coupling_size_MHz": 45.0, "highest_NQR_line_MHz": 9.43}, "Ir": {"Vzz_1e21_V_per_m2": -23.9, "asymmetry": 0.89, "Vzz_axis": "at 64° to its shortest bond (to La)", "isotope": "191Ir", "quadrupole_coupling_size_MHz": 471, "highest_NQR_line_MHz": 265}}}, "structure": {"cell": {"a": 10.156, "c": 6.619}, "sites": [["La", "2b", "1/3", "2/3", 0], ["La", "6c", 0.1257, 0.8743, 0.246], ["La", "6c", 0.463, 0.537, 0.5488], ["Ir", "6c", 0.187, 0.813, 0.7822]], "relaxed_in": "r²SCAN", "starting_structure": "a calculated one from the Materials Project"}, "ground_state": {"method": "r²SCAN", "program": "dft", "energy_above_hull_meV_per_atom": 0, "magnetic_order": "none"}, "notes_on_the_results": {"notes": ["By Löwdin's projections in the DFT code, Ir's d orbitals hold 8.09 electrons, and dxy + dx²−y² − (dxz + dyz)/2 − dz² is −0.04, with z along the axis of Vzz. These counts move charge from anions to cations, so they compare only between sites with like neighbours, and to about 0.03 electron. A positive imbalance makes Vzz more positive, but uneven p orbitals, which aren't counted, often outweigh it.", "The gradient at Ir is less sure than the known error says.", "At La1, La2 and La3, a coarser mesh of k-points may change the gradient by up to a quarter, or by 0.04 × 10²¹ V/m² where it is small.", "Where the asymmetry is near 1, Vzz's sign and axis say little."]}, "run_times": {"this_property": ["r²SCAN single point with electric field gradients (20 atoms, 490 k-points): 74 s on 16 vCPUs (Intel Xeon).", "r²SCAN single point with electric field gradients on a coarser k-mesh as a check (20 atoms, 200 k-points): 1.7 min on 4 vCPUs (Intel Xeon).", "r²SCAN single point (20 atoms, 200 k-points): 32 s on 16 vCPUs (AMD EPYC).", "Together these used 35 vCPU-minutes."]}}